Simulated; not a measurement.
{"formula": "La2MgGeO6", "space_group": "R-3", "property": "electronic permittivity and Born charges", "method": {"name": "HSE06 perturbation theory, with the ions held, on the structure from r²SCAN", "program": "dft", "known_error": "In our tests of HSE06 on 19 crystals without moments, the electronic permittivity was typically 2% from the measured one, and at worst 35% too low."}, "notes": ["The indices and the reflectance, at normal incidence, hold well below the gap and above the vibrations, and the polarisability is by Clausius and Mossotti's relation. A single permittivity is a mean over directions, and the single index and the reflectance follow from the mean electronic permittivity. The principal indices are listed lowest first, and the birefringence is their spread.", "Tensors have x along a and y in the plane of a and b, and a Born tensor is that of the atom at its site's listed position, with a row for each direction of the field.", "The structure's stability wasn't tested in HSE06.", "The remaining notes are on the crystal's structure and ground state.", "The gap in r²SCAN is typically 20 to 30% too narrow, by our tests."], "values": {"electronic_permittivity": 4.12, "refractive_index": 2.03, "principal_refractive_indices": [2.008, 2.042, 2.042], "birefringence": 0.034, "reflectance_below_the_gap": 0.116, "electronic_polarisability_Å3_per_formula_unit": 14.3, "electronic_permittivity_tensor": [[4.17, 0, 0], [0, 4.17, 0], [0, 0, 4.03]], "born_charges_e": [{"site": "La", "mean": 4.24, "tensor": [[4.36, 0.07, 0], [-0.07, 4.36, 0], [0, 0, 4.0]]}, {"site": "Mg", "mean": 2.18, "tensor": [[2.21, 0.03, 0], [-0.03, 2.21, 0], [0, 0, 2.12]]}, {"site": "Ge", "mean": 3.79, "tensor": [[3.82, -0.36, 0], [0.36, 3.82, 0], [0, 0, 3.73]]}, {"site": "O", "mean": -2.41, "tensor": [[-2.31, 0.01, 0.03], [-0.06, -2.61, 0.1], [0.03, 0.12, -2.31]]}]}, "structure": {"cell": {"a": 5.521, "c": 13.334}, "sites": [["La", "6c", 0, 0, 0.2506], ["Mg", "3a", 0, 0, 0], ["Ge", "3b", 0, 0, 0.5], ["O", "18f", 0.0148, 0.4495, 0.2477]], "relaxed_in": "r²SCAN", "starting_structure": "a measured one from the Crystallography Open Database"}, "ground_state": {"method": "r²SCAN", "program": "dft", "energy_above_hull_meV_per_atom": 0, "magnetic_order": "none"}, "notes_on_the_results": {"notes": ["The remaining notes are on the crystal's structure and ground state.", "The crystal's relaxation began in space group R3 with 10 atoms in the primitive cell, and ended within 0.03 Å of the higher symmetry of space group R-3."]}, "run_times": {"this_property": ["HSE06 single point (10 atoms, 3×3×3 k-mesh): 12 s on 16 vCPUs (AMD EPYC).", "HSE06 DFPT permittivity and Born charges with their ground state (10 atoms, 3×3×3 k-mesh): 1.8 min on 16 vCPUs (Intel Xeon).", "Together these used 32 vCPU-minutes."]}}